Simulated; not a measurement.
{"formula": "Mn4CoRu", "space_group": "Cmmm", "property": "magnetic ground state among collinear orders", "method": {"name": "r²SCAN", "program": "dft", "known_error": "On metals of V to Ni other than oxides and halides in our tests, it told rightly whether a magnet has a net moment or is an antiferromagnet in 82 of 96, made strong magnets' net moments 14% too large on average, and gave moments to 13 of 22 that have no magnetic order. Its competing phases and elements may have used any of our builds. Put on one zero, their energies agreed within 0.13 meV per atom in nine of ten, but about one magnetic run in fifty ended in another state."}, "notes": ["The moments are spins alone, and a site's is that within a sphere whose radius is about 0.4 of its atom's shortest bond.", "A label such as Mn1 counts that element's sites, in the structure's order.", "Moments that are too large can reverse the polarisation's sign, as they do in iron.", "r²SCAN puts the magnetic metals Cr, Fe and Co too low in energy beside many of their compounds, so one that has been made can seem unstable, most of all where that element is among its competing phases.", "In our tests r²SCAN made most magnetic metals' net moments too large, a few by over half. A weak moment can be several times too large, and even a large one may not be real.", "r²SCAN's large moments on Mn made several metals' volumes over 5% too large in our tests."], "caution": "Some of these results are doubtful; see the notes after them.", "structure": {"cell": {"a": 3.842, "b": 11.18, "c": 3.688}, "sites": [["Mn", "4i", 0, 0.3387, 0], ["Mn", "4j", 0, 0.1588, 0.5], ["Co", "2a", 0, 0, 0], ["Ru", "2c", 0.5, 0, 0.5]], "relaxed_in": "r²SCAN", "starting_structure": "a calculated one from the Alexandria database"}, "values": {"magnetic_order": "ferrimagnetic", "kind_of_order_is_decided_in_this_method": true, "net_moment_μB_per_formula_unit": 0.86, "magnetisation_T": 0.13, "site_moments_μB": {"Mn1": -3.66, "Mn2": 3.43, "Co": 1.38, "Ru": 0.09}, "spin_polarisation_at_fermi_level_percent": -16, "list_of_orders": [{"order": "the ground state's order (spins opposed in none of the Co–Mn2 pairs at 2.56 Å, all of the Co–Mn1 pairs at 2.63 Å, all of the Mn1–Mn2 pairs at 2.66 Å and all at 2.73 Å)", "energy_meV_per_magnetic_atom": -395}, {"order": "spins opposed in none of the Co–Mn2 pairs at 2.56 Å, all of the Co–Mn1 pairs at 2.63 Å, all of the Mn1–Mn2 pairs at 2.66 Å and none at 2.73 Å", "energy_meV_per_magnetic_atom": -377}, {"order": "spins opposed in all of the Co–Mn2 pairs at 2.56 Å, none of the Co–Mn1 pairs at 2.63 Å, all of the Mn1–Mn2 pairs at 2.66 Å and all at 2.73 Å (1.0 μB on Co)", "energy_meV_per_magnetic_atom": -364}, {"order": "Co opposed to Mn (spins opposed in all of the Co–Mn2 pairs at 2.56 Å, all of the Co–Mn1 pairs at 2.63 Å, none of the Mn1–Mn2 pairs at 2.66 Å and none at 2.73 Å)", "energy_meV_per_magnetic_atom": -39}, {"order": "parallel spins (1.8 μB on Co)", "energy_meV_per_magnetic_atom": 0}]}, "ground_state": {"method": "r²SCAN", "program": "dft", "energy_above_hull_meV_per_atom": 80}, "notes_on_the_results": {"notes": ["By their coarse meshes of k-points, the list's energies can be several meV off.", "The polarisation is averaged over about 0.1 eV, and is negative since it favours the minority spin.", "The crystal's relaxation moved far from the starting structure.", "The crystal's relaxation began in space group P2/m with 6 atoms in the primitive cell, and ended within 0.03 Å of the higher symmetry of space group Cmmm.", "Spins are parallel out to 2.56 Å, and opposed in all of the Co–Mn1 pairs at 2.63 Å and in all of the Mn1–Mn2 pairs at 2.66 Å.", "This is the lowest state found from 53 collinear starts. The list's distances and energies, per Mn or Co atom, are from rougher runs with fewer k-points, on one structure close to the final one. With the two compared states relaxed and with the full k-points, this state lies 146 meV per Mn or Co atom below the state that parallel spins led to. Some spins of a parallel start turned over by themselves, so there is no relaxed parallel state to compare with. The list leaves out further states, from −240 up."]}}